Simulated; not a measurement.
{"material": "amorphous SiO₂/largely crystalline HfO₂ with an oxide layer of 50% Hg and 50% Zr", "family": "dipole layers between amorphous silica and largely crystalline hafnia", "design": {"dopant": "Zr", "codopant": "Hg", "share": 50}, "added_cations_1e14_per_cm2": {"Hg": 3.63, "Zr": 3.63}, "method": "Learned potentials made this structure. NEP89 quenched the two films, and PET-MAD relaxed them, and then, with every mass set to 25 u, melted the middle of the stack at 5000 K, held it at 3200 K for 4.5 ps, cooled it to 1400 K in 9 ps and then to 100 K, and relaxed it. r²SCAN at 500 eV (PAW, Γ point, dipole correction) then relaxed it for up to 12 steps, towards 0.12 eV/Å. Atoms tagged 0 stayed where the potentials put them, and those tagged 2 moved as one body. The undoped stacks' and crystalline oxides' values were calculated beforehand in the DFT code, with the same PAW files. A threshold shift is the vacuum step of a blank, which is the same stack with a layer of HfO₂, less this stack's.", "check_against_measurements": "This method missed its check: for six elements, differences between mean shifts were 0.32 V off, where 0.25 was allowed and predicting no change gives 0.44. That supports a large change's direction, and not its size. The other quantities are unchecked. No measured shift was compared for Hg. No measured shift was compared for Zr.", "limits": "There is no silicon channel, gate metal or fixed charge, and the layer was put at the interface by hand. The potentials have no explicit long-range electrostatics. PET-MAD's energies favour large dipoles more than r²SCAN's do, so it probably exaggerates differences between layers. The slab's free faces can set its gap. The melt's height is fixed by an assumed volume for each oxide, which the added thickness mostly repeats.", "note": "This is one small glass. Its step scatters from glass to glass by 0.6 to 1.2 V, depending on the layer, so only the mean of many is a prediction. A state's shares are as the DFT code divides it among the atoms, and another division would give other shares.", "zero_of_the_shifts": "The blank only adds HfO₂ to HfO₂, which should shift nothing, yet its vacuum step lies 0.26 ± 0.05 V from that of the stack with no layer, for an unknown cause. So the zero of these shifts is unsure by about that much, and those from the blank were mostly more negative than the measured ones.", "r2SCAN": {"vacuum_step_hafnia_less_silica_eV": -0.705, "slab_gap_eV": 1.456, "highest_filled_state_shares": {"O": 0.96, "Si": 0.0, "Hf": 0.04, "Hg": 0.0, "Zr": 0.0}, "lowest_empty_state_shares": {"O": 0.45, "Si": 0.01, "Hf": 0.03, "Hg": 0.5, "Zr": 0.02}, "threshold_shift_V": -0.939, "largest_force_left_eV_per_angstrom": 2.622, "dopants": {"Hg": {"effective_coordination_number": 2.14, "oxygen_bond_angstrom": 2.053, "share_of_its_oxygens_on_Si": 0.38, "share_of_its_oxygens_on_Hf": 0.62}, "Zr": {"effective_coordination_number": 5.32, "oxygen_bond_angstrom": 2.075, "share_of_its_oxygens_on_Si": 0.3, "share_of_its_oxygens_on_Hf": 0.65}}, "Si_O_Si_bridges": 43, "oxygens_on_one_Si": 10, "O_O_bonds": 0}, "structure_from_the_learned_potentials": {"cell_angstrom": [10.5, 10.5, 29.0], "elements": "O Si Si O O Si Si O O Si O O Si O O O O O Si O O O O O O O O O Si O O Si O O O Si Si O O O Si O O O Si O O Si O O Si Si Si O Si O O O O Si O O Si Si Si O Si Si O O O O O O Hf O Hf Hf O O O O Hf Hf O Hf O O O O O O Hf Hf O O Hf Hf O O Hf O O Hf Hf O O O O Hf Hf O O Hf O O Hf O O O O O Hf O O Hf O Hf O Hf O O O O Hf O O O Hf O O O O Hf O Hg O Hg O Hg O O O Zr O O Hg Zr O Zr Zr O O O", "tags": "01110100000101101000111101010101000000001111011110100011100101011101100111221122212122111222121122112212222111121121112212121211122222121122112111111111111111111111", "positions_angstrom": [[0.079, 10.281, 7.612], [7.53, 3.019, 11.679], [7.3, 5.805, 10.753], [1.103, 3.415, 9.798], [1.404, 2.57, 7.408], [6.773, 3.456, 9.017], [5.028, 10.358, 6.976], [2.867, 2.865, 5.298], [10.083, 4.404, 7.632], [9.795, 4.608, 6.02], [2.537, 8.238, 8.38], [7.744, 2.685, 10.079], [1.362, 2.436, 5.787], [8.277, 7.123, 10.765], [4.821, 0.582, 10.779], [9.0, 10.304, 5.453], [5.873, 6.325, 11.245], [5.268, 10.115, 8.555], [1.043, 3.939, 8.208], [8.203, 4.44, 5.669], [8.713, 9.131, 9.121], [3.564, 6.625, 12.19], [1.259, 0.969, 11.361], [1.089, 6.598, 10.038], [4.459, 1.349, 6.673], [9.415, 9.531, 11.588], [0.972, 0.906, 5.396], [4.466, 8.311, 10.305], [0.024, 10.211, 5.974], [1.166, 3.279, 12.516], [4.045, 9.175, 6.443], [4.785, 2.196, 10.812], [6.815, 3.069, 7.452], [0.403, 8.743, 5.453], [2.076, 5.134, 7.813], [9.358, 0.05, 8.664], [3.682, 5.298, 8.035], [0.218, 3.483, 5.26], [10.279, 6.094, 5.57], [7.656, 1.917, 5.333], [4.37, 6.744, 10.795], [8.716, 8.447, 14.111], [7.795, 4.64, 11.784], [3.272, 2.64, 11.085], [0.621, 7.326, 6.193], [3.945, 5.672, 9.615], [5.902, 2.661, 11.962], [5.318, 9.679, 10.125], [6.785, 9.385, 10.801], [2.228, 7.192, 5.983], [7.329, 8.263, 14.897], [4.264, 2.882, 6.144], [7.805, 0.562, 6.198], [8.265, 0.832, 7.743], [0.166, 10.376, 10.866], [5.296, 2.951, 9.487], [7.072, 5.053, 9.294], [6.435, 10.212, 6.194], [4.238, 3.925, 7.401], [1.615, 2.762, 14.053], [4.31, 6.599, 7.282], [0.878, 9.222, 9.988], [3.308, 7.849, 6.992], [1.644, 2.579, 11.127], [1.117, 7.87, 9.082], [9.829, 0.906, 9.899], [7.058, 3.302, 5.881], [8.283, 8.764, 10.65], [3.176, 3.052, 14.233], [5.545, 3.432, 5.264], [0.199, 7.421, 7.778], [8.479, 2.184, 12.618], [9.591, 7.263, 19.977], [9.58, 4.023, 20.097], [4.171, 3.72, 22.214], [0.29, 3.723, 23.689], [5.05, 8.871, 19.522], [2.467, 7.964, 17.188], [5.587, 5.475, 21.732], [3.057, 5.47, 21.926], [2.731, 0.219, 23.737], [4.196, 3.642, 20.167], [6.835, 1.969, 23.315], [0.45, 5.583, 19.581], [8.308, 5.47, 21.927], [6.836, 8.968, 23.315], [6.563, 9.687, 15.108], [1.475, 7.258, 19.003], [2.125, 9.721, 18.807], [7.98, 7.218, 23.739], [5.54, 3.723, 23.687], [5.584, 1.973, 21.729], [0.68, 3.399, 17.215], [1.586, 8.968, 23.316], [7.373, 5.757, 18.464], [0.686, 1.485, 17.911], [1.586, 5.469, 23.317], [4.173, 7.22, 22.216], [4.615, 5.081, 14.975], [7.141, 0.442, 17.833], [1.586, 1.969, 23.315], [0.29, 0.223, 23.688], [0.655, 3.584, 15.161], [9.423, 3.72, 22.215], [9.422, 7.222, 22.215], [0.289, 7.224, 23.691], [0.335, 1.974, 21.731], [6.275, 7.297, 14.171], [9.638, 0.12, 19.951], [8.224, 7.495, 18.313], [3.855, 5.25, 18.867], [3.058, 8.969, 21.927], [7.154, 2.65, 19.406], [8.273, 4.03, 18.624], [7.981, 0.219, 23.737], [2.569, 2.773, 16.819], [2.464, 9.953, 14.324], [4.459, 1.408, 17.877], [2.731, 7.217, 23.739], [3.057, 1.972, 21.926], [3.941, 9.85, 13.013], [8.308, 8.97, 21.927], [2.526, 0.728, 17.405], [2.732, 3.719, 23.74], [1.918, 4.46, 18.825], [9.422, 0.221, 22.214], [4.597, 0.243, 20.141], [5.304, 2.141, 19.544], [5.869, 1.993, 15.397], [4.171, 0.221, 22.214], [5.539, 0.224, 23.688], [0.337, 5.474, 21.732], [8.308, 1.971, 21.925], [5.539, 7.223, 23.69], [0.426, 9.026, 19.6], [0.336, 8.973, 21.731], [1.328, 1.186, 14.193], [3.232, 8.004, 15.133], [6.836, 5.469, 23.316], [5.586, 8.973, 21.732], [4.25, 7.087, 19.97], [9.116, 2.706, 17.345], [7.982, 3.719, 23.739], [9.11, 0.697, 18.008], [3.668, 0.446, 15.71], [0.768, 6.337, 12.026], [1.572, 9.732, 16.3], [0.636, 5.978, 14.522], [0.722, 7.241, 16.314], [5.193, 0.882, 13.599], [5.001, 4.044, 17.773], [7.911, 7.774, 16.359], [10.055, 5.1, 17.826], [4.381, 3.328, 15.912], [9.753, 9.078, 17.905], [0.802, 8.973, 13.874], [8.883, 1.276, 14.34], [4.392, 6.768, 14.094], [9.365, 0.226, 15.969], [10.188, 8.842, 15.495], [5.623, 0.176, 16.579], [3.454, 6.288, 17.267], [4.454, 9.124, 17.598], [6.91, 8.543, 19.2]]}, "structure_after_r2SCAN": {"cell_angstrom": [10.5, 10.5, 29.0], "elements": "O Si Si O O Si Si O O Si O O Si O O O O O Si O O O O O O O O O Si O O Si O O O Si Si O O O Si O O O Si O O Si O O Si Si Si O Si O O O O Si O O Si Si Si O Si Si O O O O O O Hf O Hf Hf O O O O Hf Hf O Hf O O O O O O Hf Hf O O Hf Hf O O Hf O O Hf Hf O O O O Hf Hf O O Hf O O Hf O O O O O Hf O O Hf O Hf O Hf O O O O Hf O O O Hf O O O O Hf O Hg O Hg O Hg O O O Zr O O Hg Zr O Zr Zr O O O", "tags": "01110100000101101000111101010101000000001111011110100011100101011101100111221122212122111222121122112212222111121121112212121211122222121122112111111111111111111111", "positions_angstrom": [[0.079, 10.281, 7.612], [7.467, 3.016, 11.692], [7.25, 5.799, 10.782], [1.092, 3.423, 9.778], [1.404, 2.57, 7.408], [6.749, 3.448, 9.017], [5.028, 10.358, 6.976], [2.867, 2.865, 5.298], [10.083, 4.404, 7.632], [9.795, 4.608, 6.02], [2.537, 8.238, 8.38], [7.714, 2.687, 10.095], [1.362, 2.436, 5.787], [8.234, 7.12, 10.782], [4.79, 0.56, 10.821], [9.0, 10.304, 5.453], [5.827, 6.329, 11.297], [5.268, 10.115, 8.555], [1.043, 3.939, 8.208], [8.203, 4.44, 5.669], [8.714, 9.134, 9.134], [3.438, 6.598, 12.137], [1.305, 0.943, 11.281], [1.068, 6.658, 10.151], [4.459, 1.349, 6.673], [9.423, 9.535, 11.576], [0.972, 0.906, 5.396], [4.447, 8.305, 10.308], [0.024, 10.211, 5.974], [1.046, 3.174, 12.458], [4.045, 9.175, 6.443], [4.764, 2.193, 10.807], [6.815, 3.069, 7.452], [0.403, 8.743, 5.453], [2.076, 5.134, 7.813], [9.358, 0.05, 8.664], [3.682, 5.298, 8.035], [0.218, 3.483, 5.26], [10.279, 6.094, 5.57], [7.656, 1.917, 5.333], [4.347, 6.739, 10.788], [8.348, 8.404, 13.946], [7.751, 4.634, 11.809], [3.252, 2.653, 11.069], [0.621, 7.326, 6.193], [3.941, 5.663, 9.614], [5.846, 2.667, 11.963], [5.3, 9.672, 10.117], [6.766, 9.383, 10.798], [2.228, 7.192, 5.983], [7.099, 7.902, 14.817], [4.264, 2.882, 6.144], [7.805, 0.562, 6.198], [8.265, 0.832, 7.743], [0.157, 10.395, 10.835], [5.278, 2.892, 9.457], [7.008, 5.051, 9.324], [6.435, 10.212, 6.194], [4.238, 3.925, 7.401], [1.377, 2.42, 13.899], [4.31, 6.599, 7.282], [0.875, 9.224, 9.981], [3.308, 7.849, 6.992], [1.63, 2.567, 11.068], [1.115, 7.868, 9.069], [9.81, 0.924, 9.895], [7.058, 3.302, 5.881], [8.261, 8.76, 10.654], [2.967, 2.436, 14.111], [5.545, 3.432, 5.264], [0.199, 7.421, 7.778], [8.387, 2.175, 12.659], [9.28, 6.969, 19.841], [9.301, 3.733, 19.921], [3.854, 3.399, 22.078], [-0.028, 3.402, 23.552], [4.774, 8.547, 19.47], [2.223, 7.726, 17.15], [5.269, 5.154, 21.595], [2.739, 5.149, 21.79], [2.413, -0.102, 23.6], [3.947, 3.299, 19.965], [6.517, 1.648, 23.178], [0.166, 5.309, 19.496], [7.991, 5.15, 21.79], [6.518, 8.648, 23.178], [6.106, 9.117, 15.222], [1.124, 7.02, 18.841], [1.785, 9.497, 18.753], [7.663, 6.898, 23.602], [5.222, 3.402, 23.55], [5.266, 1.652, 21.592], [0.399, 3.116, 17.23], [1.268, 8.647, 23.179], [7.04, 5.481, 18.31], [0.364, 1.235, 17.89], [1.268, 5.148, 23.18], [3.855, 6.9, 22.079], [3.951, 4.718, 14.671], [6.75, 0.186, 17.809], [1.268, 1.648, 23.178], [-0.028, -0.098, 23.551], [0.487, 3.388, 15.003], [9.105, 3.399, 22.078], [9.104, 6.901, 22.078], [-0.029, 6.904, 23.554], [0.017, 1.653, 21.594], [6.143, 6.741, 14.277], [9.266, -0.182, 19.829], [8.039, 7.13, 18.166], [3.6, 4.94, 18.734], [2.74, 8.648, 21.79], [6.92, 2.349, 19.255], [7.972, 3.768, 18.473], [7.663, -0.102, 23.6], [2.232, 2.489, 16.687], [2.163, 9.67, 14.268], [4.127, 1.202, 17.754], [2.413, 6.896, 23.602], [2.74, 1.651, 21.789], [3.581, 9.652, 12.929], [7.99, 8.65, 21.79], [2.187, 0.45, 17.359], [2.414, 3.398, 23.603], [1.612, 4.169, 18.712], [9.104, -0.1, 22.077], [4.3, -0.082, 19.992], [5.082, 1.765, 19.463], [5.582, 1.644, 15.301], [3.853, -0.1, 22.077], [5.221, -0.096, 23.551], [0.019, 5.154, 21.595], [7.99, 1.65, 21.788], [5.221, 6.902, 23.553], [0.104, 8.766, 19.508], [0.018, 8.652, 21.594], [0.891, 0.886, 14.081], [2.957, 7.779, 15.056], [6.518, 5.148, 23.179], [5.268, 8.652, 21.595], [3.938, 6.771, 19.809], [8.829, 2.454, 17.188], [7.664, 3.398, 23.602], [8.731, 0.465, 17.946], [3.334, 0.139, 15.657], [0.788, 7.21, 12.136], [1.193, 9.481, 16.214], [0.468, 5.331, 14.996], [0.458, 7.009, 16.124], [4.871, 0.637, 13.522], [4.735, 3.894, 17.504], [8.023, 7.417, 16.138], [9.76, 4.874, 17.701], [4.056, 2.991, 15.829], [9.459, 8.841, 17.771], [0.57, 8.476, 13.785], [8.651, 1.172, 14.311], [4.174, 6.539, 14.073], [8.961, -0.022, 15.898], [9.749, 8.593, 15.482], [5.281, -0.126, 16.517], [3.048, 5.991, 17.158], [4.073, 8.842, 17.558], [6.55, 8.139, 18.821]]}, "run_times": ["melt and quench of 2 cells with the learned potential PET-MAD, 64 runs (164 atoms): 2,432 to 6,068 s each on 4 vCPUs (AMD EPYC, Intel Xeon).", "r²SCAN relaxation, 117 runs (164 atoms): 139 to 2,108 s each on 16 vCPUs (AMD EPYC, Intel Xeon).", "HSE06 single point, 2 runs (164 atoms): 415 to 482 s each on 16 vCPUs (AMD EPYC)."]}